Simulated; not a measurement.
{"formula": "CuMnPtO6", "space_group": "C2/c", "property": "Bader charges", "method": {"name": "r²SCAN+U (U = 3 eV on Cu and 1.7 eV on Mn), with Bader's analysis of the density", "program": "our DFT code", "known_error": "In our tests on over 100 crystals, our DFT code's and VASP's mean charges of an element differed by 0.01 e in the median, and by about 0.3 e at most, in perchlorates, where our DFT code's match a calculation with all the electrons."}, "notes": ["Sites are numbered by element in the order of the structure's list, and are given only where an element's atoms differ by 0.05 e or more.", "A Bader charge is not an oxidation state: in a salt it's usually smaller, and in an alloy it also counts how the atoms share the space.", "Our own script averages the atoms' charges, and gives any maximum of the density on a bond between two like atoms of a non-metal or metalloid to those atoms.", "Electrons between the atoms, as in an electride, count as an atom's unless the density has a maximum there.", "The values leave out spin–orbit coupling.", "The remaining notes are on the crystal's structure and ground state.", "The magnetic orders were compared without spin–orbit coupling, which is strong on Pt, and can change which is lowest.", "r²SCAN+U can choose the wrong magnetic order, or give one to a crystal that really has none.", "With a U, an order of the d orbitals can distort a crystal far more than it really does."], "caution": "The crystal's structure or ground state is in some doubt; see the notes after the results.", "values": {"mean_charges_e": {"Cu": 1.37, "Mn": 2.02, "Pt": 1.87, "O": -0.88}, "charges_of_unlike_sites_e": {"O1": -0.92, "O2": -0.83, "O3": -0.88}, "mean_basin_volumes_Å3": {"Cu": 8.8, "Mn": 6.5, "Pt": 11.5, "O": 10.8}}, "structure": {"cell": {"a": 4.927, "b": 8.73, "c": 8.549, "beta": 92.43}, "sites": [["Cu", "4a", 0, 0, 0], ["Mn", "4e", 0, 0.3428, 0.25], ["Pt", "4e", 0, 0.6745, 0.25], ["O", "8f", 0.159, 0.4986, 0.8716], ["O", "8f", 0.1754, 0.1877, 0.3709], ["O", "8f", 0.19, 0.1657, 0.8723]], "relaxed_in": "r²SCAN+U (U = 3 eV on Cu and 1.7 eV on Mn)", "starting_structure": "a calculated one from the Alexandria database"}, "ground_state": {"method": "r²SCAN+U", "program": "our DFT code", "energy_above_hull_meV_per_atom": 126, "magnetic_order": "ferrimagnetic", "kind_of_order_is_decided_in_this_method": false}, "notes_on_the_results": {"notes": ["The remaining notes are on the crystal's structure and ground state.", "The crystal's relaxation began in space group P-31c with 18 atoms in the primitive cell, and didn't keep that symmetry.", "The crystal comes out as a metal with its U, which suits insulators: a U favours moments, and an order of charges or orbitals that would open a gap can be missed."]}, "run_times": {"this_property": ["Our DFT code, r²SCAN+U single point with Bader charges (18 atoms, 500 k-points, spin-polarised): 83 s on 16 vCPUs (AMD EPYC)."]}}